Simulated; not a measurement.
{"formula": "C11H9ClCuN9", "space_group": "P2_1/m", "property": "Bader charges", "method": {"name": "r²SCAN+rVV10, with Bader's analysis of the density", "program": "our DFT code", "known_error": "In our tests on over 100 crystals, our DFT code's and VASP's mean charges of an element differed by 0.01 e in the median, and by about 0.3 e at most, in perchlorates, where our DFT code's match a calculation with all the electrons."}, "notes": ["Sites are numbered by element in the order of the structure's list, and are given only where an element's atoms differ by 0.05 e or more.", "A Bader charge is not an oxidation state: in a salt it's usually smaller, and in an alloy it also counts how the atoms share the space.", "Our own script averages the atoms' charges, and gives any maximum of the density on a bond between two like atoms of a non-metal or metalloid to those atoms.", "The remaining notes are on the crystal's structure and ground state.", "Without a U, the gap in r²SCAN+rVV10 of a compound with moments on an open d shell can be several times too narrow.", "r²SCAN+rVV10 can choose the wrong magnetic order, or give one to a crystal that really has none."], "caution": "The crystal's structure or ground state is in some doubt; see the notes after the results.", "values": {"mean_charges_e": {"Cu": 0.99, "C": 0.49, "N": -0.73, "H": 0.09, "Cl": -0.64}, "charges_of_unlike_sites_e": {"C1": -0.01, "C2": 1.07, "C3": -0.01, "C4": 1.1, "C5": 0.55, "C6": 0.0, "N1": -1.34, "N2": -0.69, "N3": -0.64, "N4": -0.63, "N5": -0.68, "H1": 0.1, "H2": 0.07, "H3": 0.09, "H4": 0.05, "H5": 0.15}, "mean_basin_volumes_Å3": {"Cu": 11.0, "C": 8.5, "N": 13.1, "H": 6.3, "Cl": 28.6}}, "structure": {"cell": {"a": 3.765, "b": 14.744, "c": 11.267, "beta": 93.69}, "sites": [["Cu", "2e", 0.0964, 0.25, 0.2091], ["C", "2e", 0.5398, 0.25, 0.5713], ["C", "4f", -0.0388, 0.0331, 0.8056], ["C", "4f", 0.1117, 0.606, 0.1092], ["C", "4f", 0.112, 0.5938, 0.6608], ["C", "4f", 0.2148, 0.6711, 0.589], ["C", "4f", 0.3785, 0.6679, 0.4819], ["N", "2e", 0.8605, 0.25, 0.3605], ["N", "4f", 0.0974, 0.1146, 0.2497], ["N", "4f", 0.1735, 0.049, 0.1748], ["N", "4f", 0.1419, 0.0555, 0.7102], ["N", "4f", 0.2173, 0.5108, 0.636], ["H", "2e", 0.4057, 0.25, 0.6535], ["H", "4f", 0.2754, 0.581, 0.0402], ["H", "4f", 0.1345, 0.1335, 0.9332], ["H", "4f", 0.2491, 0.6621, 0.156], ["H", "4f", 0.4455, 0.6033, 0.4436], ["Cl", "2e", 0.5349, 0.25, 0.0802]], "relaxed_in": "r²SCAN+rVV10", "starting_structure": "a measured one from the Crystallography Open Database"}, "ground_state": {"method": "r²SCAN+rVV10", "program": "our DFT code", "energy_above_hull_meV_per_atom": 352, "magnetic_order": "antiferromagnetic"}, "notes_on_the_results": {"notes": ["The remaining notes are on the crystal's structure and ground state.", "The crystal's relaxation moved far from the starting structure.", "Its volume ends 8% smaller than in the measured structure from which it began. The calculation leaves out thermal and zero-point expansion."]}, "run_times": {"this_property": ["Our DFT code, r²SCAN+rVV10 single point with Bader charges (124 atoms, 80 k-points, spin-polarised): 11 min on 16 vCPUs (AMD EPYC)."]}}